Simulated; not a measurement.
{"series": "decomposition of an adsorbed fragment, as the face changes (reaction: CH₃* → CH₂* + H*; crystal: 4H-SiC; cover of the other sites: H; other atom's group: nothing)", "what_changes": "the face", "about": "These values are gathered from the members' own records, and the series may have further members that aren't given here. A pair of members is compared in the methods that have both. The methods disagree on it if two put it in opposite orders, each by more than any stated margin, and it's otherwise too close to tell if one is within that margin. Signs are counted likewise. A percentage is null where the mean size is within the margin. Agreement between methods doesn't show that they're right.", "quantities": [{"quantity": "the barrier from the lowest earlier minimum on the surface to the saddle, in eV", "methods_and_checks": ["Plane-wave PAW DFT on slabs in the DFT code, with no zero-point terms. A learned potential proposed the structures, r²SCAN+rVV10 converged them, and any other method is a single point on those. This sort of step missed our check against measurements. Against a barrier that we estimated from the measured lifetime of SiH₃ on Si(001) and an assumed prefactor, with zero-point terms added and the lowest of our mechanisms, r²SCAN+rVV10 was 0.34 eV too low (36% of its size). On the same structures the error was 0.34 eV (37%) in HSE06-D3(BJ), 0.53 eV (56%) in rev-vdW-DF2, 0.40 eV (43%) in RPBE. RPBE has no dispersion term, so can put a state that dispersion binds, as it does a large adsorbed molecule, far too high. The methods' agreement is therefore also counted without it. A value “on a cluster” is a hybrid's on the slab, corrected to the named method on a cluster that is cut from it, and so isn't independent of that hybrid's."], "members": [{"member": "(000-1) with bilayer steps, at two neighbouring atoms of a step's edge (Si–CH₃ and bare Si)", "r²SCAN+rVV10": 1.4, "CCSD(T) on a cluster": 1.54, "HSE06-D3(BJ)": 1.43, "rev-vdW-DF2": 1.34, "RPBE": 1.41, "ωB97M-V": 1.52}, {"member": "(000-1), at two neighbouring top atoms (C–CH₃ and bare C)", "r²SCAN+rVV10": 1.34, "CCSD(T) on a cluster": 1.48, "HSE06-D3(BJ)": 1.37, "rev-vdW-DF2": 1.21, "RPBE": 1.26, "ωB97M-V": 1.5}, {"member": "(0001) with bilayer steps, at two neighbouring atoms of a step's edge (C–CH₃ and bare C)", "r²SCAN+rVV10": 1.32, "CCSD(T) on a cluster": 1.47, "HSE06-D3(BJ)": 1.35, "rev-vdW-DF2": 1.2, "RPBE": 1.26, "ωB97M-V": 1.47}, {"member": "(0001), at two neighbouring top atoms (Si–CH₃ and bare Si)", "r²SCAN+rVV10": 1.36, "CCSD(T) on a cluster": 1.52, "HSE06-D3(BJ)": 1.39, "rev-vdW-DF2": 1.3, "RPBE": 1.36, "ωB97M-V": 1.48}, {"member": "(11-20), at two bonded surface atoms (Si–CH₃ and bare C)", "r²SCAN+rVV10": 1.91, "CCSD(T) on a cluster": 1.98, "HSE06-D3(BJ)": 1.92, "rev-vdW-DF2": 1.81, "RPBE": 1.86, "ωB97M-V": 2.02}], "agreement": {"margin": 0.03, "all methods but CCSD(T) on a cluster and RPBE": {"on_each_member's_sign": {"agree": 5, "disagree": 0}, "on_each_pair's_order": {"agree": 6, "disagree": 0, "too_close_to_tell": 4}}, "all methods": {"on_each_member's_sign": {"agree": 5, "disagree": 0}, "on_each_pair's_order": {"agree": 5, "disagree": 0, "too_close_to_tell": 5}}, "HSE06-D3(BJ) against r²SCAN+rVV10": {"on_each_member's_sign": {"agree": 5, "disagree": 0}, "on_each_pair's_order": {"agree": 8, "disagree": 0, "too_close_to_tell": 2}, "mean_difference": 0.026, "mean_absolute_difference_as_percent_of_the_mean_size": 1.8, "mean_absolute_difference_in_changes_between_members_as_percent_of_their_mean_size": 3.2}, "rev-vdW-DF2 against r²SCAN+rVV10": {"on_each_member's_sign": {"agree": 5, "disagree": 0}, "on_each_pair's_order": {"agree": 8, "disagree": 0, "too_close_to_tell": 2}, "mean_difference": -0.094, "mean_absolute_difference_as_percent_of_the_mean_size": 6.4, "mean_absolute_difference_in_changes_between_members_as_percent_of_their_mean_size": 16.1}, "ωB97M-V against r²SCAN+rVV10": {"on_each_member's_sign": {"agree": 5, "disagree": 0}, "on_each_pair's_order": {"agree": 6, "disagree": 0, "too_close_to_tell": 4}, "mean_difference": 0.132, "mean_absolute_difference_as_percent_of_the_mean_size": 9.0, "mean_absolute_difference_in_changes_between_members_as_percent_of_their_mean_size": 10.5}, "CCSD(T) on a cluster against r²SCAN+rVV10": {"on_each_member's_sign": {"agree": 5, "disagree": 0}, "on_each_pair's_order": {"agree": 7, "disagree": 0, "too_close_to_tell": 3}, "mean_difference": 0.132, "mean_absolute_difference_as_percent_of_the_mean_size": 9.0, "mean_absolute_difference_in_changes_between_members_as_percent_of_their_mean_size": 15.3}, "RPBE against r²SCAN+rVV10": {"on_each_member's_sign": {"agree": 5, "disagree": 0}, "on_each_pair's_order": {"agree": 8, "disagree": 0, "too_close_to_tell": 2}, "mean_difference": -0.036, "mean_absolute_difference_as_percent_of_the_mean_size": 2.7, "mean_absolute_difference_in_changes_between_members_as_percent_of_their_mean_size": 19.4}}}, {"quantity": "the largest rise on the whole way from the reactants to the products, any desorption included, in eV", "methods_and_checks": ["Plane-wave PAW DFT on slabs in the DFT code, with no zero-point terms. A learned potential proposed the structures, r²SCAN+rVV10 converged them, and any other method is a single point on those. This sort of step missed our check against measurements. Against a barrier that we estimated from the measured lifetime of SiH₃ on Si(001) and an assumed prefactor, with zero-point terms added and the lowest of our mechanisms, r²SCAN+rVV10 was 0.34 eV too low (36% of its size). On the same structures the error was 0.34 eV (37%) in HSE06-D3(BJ), 0.53 eV (56%) in rev-vdW-DF2, 0.40 eV (43%) in RPBE. RPBE has no dispersion term, so can put a state that dispersion binds, as it does a large adsorbed molecule, far too high. The methods' agreement is therefore also counted without it. A value “on a cluster” is a hybrid's on the slab, corrected to the named method on a cluster that is cut from it, and so isn't independent of that hybrid's."], "members": [{"member": "(000-1) with bilayer steps, at two neighbouring atoms of a step's edge (Si–CH₃ and bare Si)", "r²SCAN+rVV10": 1.4, "CCSD(T) on a cluster": 1.54, "HSE06-D3(BJ)": 1.43, "rev-vdW-DF2": 1.34, "RPBE": 1.41, "ωB97M-V": 1.52}, {"member": "(000-1), at two neighbouring top atoms (C–CH₃ and bare C)", "r²SCAN+rVV10": 1.34, "CCSD(T) on a cluster": 1.48, "HSE06-D3(BJ)": 1.37, "rev-vdW-DF2": 1.21, "RPBE": 1.26, "ωB97M-V": 1.5}, {"member": "(0001) with bilayer steps, at two neighbouring atoms of a step's edge (C–CH₃ and bare C)", "r²SCAN+rVV10": 1.32, "CCSD(T) on a cluster": 1.47, "HSE06-D3(BJ)": 1.35, "rev-vdW-DF2": 1.2, "RPBE": 1.26, "ωB97M-V": 1.47}, {"member": "(0001), at two neighbouring top atoms (Si–CH₃ and bare Si)", "r²SCAN+rVV10": 1.36, "CCSD(T) on a cluster": 1.52, "HSE06-D3(BJ)": 1.39, "rev-vdW-DF2": 1.3, "RPBE": 1.36, "ωB97M-V": 1.48}, {"member": "(11-20), at two bonded surface atoms (Si–CH₃ and bare C)", "r²SCAN+rVV10": 1.91, "CCSD(T) on a cluster": 1.98, "HSE06-D3(BJ)": 1.92, "rev-vdW-DF2": 1.81, "RPBE": 1.86, "ωB97M-V": 2.02}], "agreement": {"margin": 0.03, "all methods but CCSD(T) on a cluster and RPBE": {"on_each_member's_sign": {"agree": 5, "disagree": 0}, "on_each_pair's_order": {"agree": 6, "disagree": 0, "too_close_to_tell": 4}}, "all methods": {"on_each_member's_sign": {"agree": 5, "disagree": 0}, "on_each_pair's_order": {"agree": 5, "disagree": 0, "too_close_to_tell": 5}}, "HSE06-D3(BJ) against r²SCAN+rVV10": {"on_each_member's_sign": {"agree": 5, "disagree": 0}, "on_each_pair's_order": {"agree": 8, "disagree": 0, "too_close_to_tell": 2}, "mean_difference": 0.026, "mean_absolute_difference_as_percent_of_the_mean_size": 1.8, "mean_absolute_difference_in_changes_between_members_as_percent_of_their_mean_size": 3.2}, "rev-vdW-DF2 against r²SCAN+rVV10": {"on_each_member's_sign": {"agree": 5, "disagree": 0}, "on_each_pair's_order": {"agree": 8, "disagree": 0, "too_close_to_tell": 2}, "mean_difference": -0.094, "mean_absolute_difference_as_percent_of_the_mean_size": 6.4, "mean_absolute_difference_in_changes_between_members_as_percent_of_their_mean_size": 16.1}, "ωB97M-V against r²SCAN+rVV10": {"on_each_member's_sign": {"agree": 5, "disagree": 0}, "on_each_pair's_order": {"agree": 6, "disagree": 0, "too_close_to_tell": 4}, "mean_difference": 0.132, "mean_absolute_difference_as_percent_of_the_mean_size": 9.0, "mean_absolute_difference_in_changes_between_members_as_percent_of_their_mean_size": 10.5}, "CCSD(T) on a cluster against r²SCAN+rVV10": {"on_each_member's_sign": {"agree": 5, "disagree": 0}, "on_each_pair's_order": {"agree": 7, "disagree": 0, "too_close_to_tell": 3}, "mean_difference": 0.132, "mean_absolute_difference_as_percent_of_the_mean_size": 9.0, "mean_absolute_difference_in_changes_between_members_as_percent_of_their_mean_size": 15.3}, "RPBE against r²SCAN+rVV10": {"on_each_member's_sign": {"agree": 5, "disagree": 0}, "on_each_pair's_order": {"agree": 8, "disagree": 0, "too_close_to_tell": 2}, "mean_difference": -0.036, "mean_absolute_difference_as_percent_of_the_mean_size": 2.7, "mean_absolute_difference_in_changes_between_members_as_percent_of_their_mean_size": 19.4}}}, {"quantity": "the reaction energy, in eV", "methods_and_checks": ["Plane-wave PAW DFT on slabs in the DFT code, with no zero-point terms. A learned potential proposed the structures, r²SCAN+rVV10 converged them, and any other method is a single point on those. This sort of step missed our check against measurements. Against a barrier that we estimated from the measured lifetime of SiH₃ on Si(001) and an assumed prefactor, with zero-point terms added and the lowest of our mechanisms, r²SCAN+rVV10 was 0.34 eV too low (36% of its size). On the same structures the error was 0.34 eV (37%) in HSE06-D3(BJ), 0.53 eV (56%) in rev-vdW-DF2, 0.40 eV (43%) in RPBE. RPBE has no dispersion term, so can put a state that dispersion binds, as it does a large adsorbed molecule, far too high. The methods' agreement is therefore also counted without it. A value “on a cluster” is a hybrid's on the slab, corrected to the named method on a cluster that is cut from it, and so isn't independent of that hybrid's."], "members": [{"member": "(000-1) with bilayer steps, at two neighbouring atoms of a step's edge (Si–CH₃ and bare Si)", "r²SCAN+rVV10": 0.47, "CCSD(T) on a cluster": 0.43, "HSE06-D3(BJ)": 0.5, "rev-vdW-DF2": 0.58, "RPBE": 0.61, "ωB97M-V": 0.4}, {"member": "(000-1), at two neighbouring top atoms (C–CH₃ and bare C)", "r²SCAN+rVV10": -0.18, "CCSD(T) on a cluster": -0.2, "HSE06-D3(BJ)": -0.17, "rev-vdW-DF2": -0.13, "RPBE": -0.13, "ωB97M-V": -0.21}, {"member": "(0001) with bilayer steps, at two neighbouring atoms of a step's edge (C–CH₃ and bare C)", "r²SCAN+rVV10": -0.28, "CCSD(T) on a cluster": -0.29, "HSE06-D3(BJ)": -0.27, "rev-vdW-DF2": -0.24, "RPBE": -0.21, "ωB97M-V": -0.31}, {"member": "(0001), at two neighbouring top atoms (Si–CH₃ and bare Si)", "r²SCAN+rVV10": 0.54, "CCSD(T) on a cluster": 0.52, "HSE06-D3(BJ)": 0.58, "rev-vdW-DF2": 0.65, "RPBE": 0.66, "ωB97M-V": 0.49}, {"member": "(11-20), at two bonded surface atoms (Si–CH₃ and bare C)", "r²SCAN+rVV10": 0.02, "CCSD(T) on a cluster": -0.05, "HSE06-D3(BJ)": 0.01, "rev-vdW-DF2": 0.08, "RPBE": 0.11, "ωB97M-V": -0.03}], "agreement": {"margin": 0.03, "all methods but CCSD(T) on a cluster and RPBE": {"on_each_member's_sign": {"agree": 4, "disagree": 0, "too_close_to_tell": 1}, "on_each_pair's_order": {"agree": 10, "disagree": 0}}, "all methods": {"on_each_member's_sign": {"agree": 4, "disagree": 1}, "on_each_pair's_order": {"agree": 10, "disagree": 0}}, "HSE06-D3(BJ) against r²SCAN+rVV10": {"on_each_member's_sign": {"agree": 4, "disagree": 0, "too_close_to_tell": 1}, "on_each_pair's_order": {"agree": 10, "disagree": 0}, "mean_difference": 0.016, "mean_absolute_difference_as_percent_of_the_mean_size": 6.7, "mean_absolute_difference_in_changes_between_members_as_percent_of_their_mean_size": 5.2}, "rev-vdW-DF2 against r²SCAN+rVV10": {"on_each_member's_sign": {"agree": 4, "disagree": 0, "too_close_to_tell": 1}, "on_each_pair's_order": {"agree": 10, "disagree": 0}, "mean_difference": 0.074, "mean_absolute_difference_as_percent_of_the_mean_size": 24.8, "mean_absolute_difference_in_changes_between_members_as_percent_of_their_mean_size": 8.7}, "ωB97M-V against r²SCAN+rVV10": {"on_each_member's_sign": {"agree": 4, "disagree": 0, "too_close_to_tell": 1}, "on_each_pair's_order": {"agree": 10, "disagree": 0}, "mean_difference": -0.046, "mean_absolute_difference_as_percent_of_the_mean_size": 15.4, "mean_absolute_difference_in_changes_between_members_as_percent_of_their_mean_size": 4.4}, "CCSD(T) on a cluster against r²SCAN+rVV10": {"on_each_member's_sign": {"agree": 4, "disagree": 0, "too_close_to_tell": 1}, "on_each_pair's_order": {"agree": 10, "disagree": 0}, "mean_difference": -0.032, "mean_absolute_difference_as_percent_of_the_mean_size": 10.7, "mean_absolute_difference_in_changes_between_members_as_percent_of_their_mean_size": 6.1}, "RPBE against r²SCAN+rVV10": {"on_each_member's_sign": {"agree": 4, "disagree": 0, "too_close_to_tell": 1}, "on_each_pair's_order": {"agree": 10, "disagree": 0}, "mean_difference": 0.094, "mean_absolute_difference_as_percent_of_the_mean_size": 31.5, "mean_absolute_difference_in_changes_between_members_as_percent_of_their_mean_size": 10.0}}}]}